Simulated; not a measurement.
{"formula": "Cr2MnRu", "space_group": "Pmmm", "property": "plasma frequency and Fermi velocity", "method": {"name": "r²SCAN", "program": "The DFT code and BoltzTraP2 26.3.1", "known_error": "In our tests on 28 metals, its plasma frequencies missed the measured ones by 13% in the median and were mostly too high, most of all in the magnets Fe and FeSn, at 1.7 and 2.6 times the measured."}, "notes": ["BoltzTraP2 interpolated the bands from 1531 irreducible k-points. The sums over the Fermi surface are at 300 K, without spin–orbit coupling. The plasma frequency is Drude's, unscreened. All electrons are taken to have one mean free path λ, which isn't calculated. Correlations that make electrons heavier are left out.", "These are the figures of the magnetic order that is given, and can change much with that order.", "The remaining notes are on the crystal's structure and ground state.", "r²SCAN puts the magnetic metals Cr, Fe and Co too low in energy beside many of their compounds, so one that has been made can seem unstable, most of all where that element is among its competing phases.", "r²SCAN can give a metal moments that are too large, or that the real one lacks, and can choose the wrong order.", "r²SCAN's large moments on Cr made several metals' volumes over 5% too large in our tests."], "structure": {"cell": {"a": 2.991, "b": 4.224, "c": 4.257}, "sites": [["Cr", "1a", 0, 0, 0], ["Cr", "1f", 0.5, 0.5, 0], ["Mn", "1d", 0.5, 0, 0.5], ["Ru", "1g", 0, 0.5, 0.5]], "relaxed_in": "r²SCAN", "starting_structure": "a calculated one from the Alexandria database"}, "values": {"plasma_frequency_eV": 3.68, "rms_fermi_velocity_1e5_m_per_s": 3.35, "resistivity_times_mean_free_path_1e-16_ohm_m2": 14.5, "lowest_plasma_frequency_eV": 3.52, "highest_plasma_frequency_eV": 3.91, "resistivity_times_mean_free_path_along_best_axis_1e-16_ohm_m2": 12.3, "resistivity_times_mean_free_path_along_worst_axis_1e-16_ohm_m2": 16.7, "spin_polarisation_of_current_percent": 45}, "ground_state": {"method": "r²SCAN", "program": "dft", "energy_above_hull_meV_per_atom": 56, "magnetic_order": "ferrimagnetic"}, "notes_on_the_results": {"notes": ["The plasma frequency is 3.91 eV along a, 3.59 along b and 3.52 along c, with a root mean square of 3.68.", "The resistivity times λ is 12.3 × 10⁻¹⁶ Ω m² along a, 15.2 along b and 16.7 along c, with a harmonic mean of 14.5.", "The mean plasma frequency is 3.13 eV for the majority spin and 1.93 eV for the minority spin, which add in squares. In these sums the two spins have 0.58 and 0.04 states per eV and atom, with root-mean-square velocities of 2.96 and 6.55 × 10⁵ m/s. With one relaxation time, the current's spin polarisation is 45%, in favour of the majority spin."]}, "run_times": {"this_property": ["r²SCAN single point with band energies, 6 runs (4 atoms, 3,872 k-points, spin-polarised): from 15 s (bands at 320 k-points) to 26 s (bands at 766 k-points) on 16 vCPUs (Intel Xeon), summing to 1.9 min.", "BoltzTraP2, band interpolation and Boltzmann transport, 3 runs (4 atoms, 14 bands): from 11 s (230 irreducible k-points) to 21 s (1,531 irreducible k-points) on 4 vCPUs (AMD EPYC), summing to 44 s.", "Together these used 34 vCPU-minutes."]}}